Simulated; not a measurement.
{"formula": "V5W7", "space_group": "C2/m", "property": "Bader charges", "method": {"name": "r²SCAN, with Bader's analysis of the density", "program": "our DFT code", "known_error": "In our tests on over 100 crystals, our DFT code's and VASP's mean charges of an element differed by 0.01 e in the median, and by about 0.3 e at most, in perchlorates, where our DFT code's match a calculation with all the electrons."}, "notes": ["Sites are numbered by element in the order of the structure's list, and are given only where an element's atoms differ by 0.05 e or more.", "A Bader charge is not an oxidation state: in a salt it's usually smaller, and in an alloy it also counts how the atoms share the space.", "Our own script averages the atoms' charges, and gives any maximum of the density on a bond between two like atoms of a non-metal or metalloid to those atoms.", "Electrons between the atoms, as in an electride, count as an atom's unless the density has a maximum there.", "The values leave out spin–orbit coupling."], "structure": {"cell": {"a": 13.079, "b": 3.093, "c": 8.751, "beta": 90.22}, "sites": [["V", "2a", 0, 0, 0], ["V", "4i", 0.1667, 0, 0.7475], ["V", "4i", 0.3313, 0, 0.4991], ["W", "2c", 0, 0, 0.5], ["W", "4i", 0.1686, 0, 0.2534], ["W", "4i", 0.3344, 0, 0.001], ["W", "4i", 0.4982, 0, 0.2496]], "relaxed_in": "r²SCAN", "starting_structure": "a calculated one from the Alexandria database"}, "values": {"mean_charges_e": {"V": 0.64, "W": -0.46}, "charges_of_unlike_sites_e": {"V1": 0.77, "V2": 0.66, "V3": 0.56, "W1": -0.45, "W2": -0.52, "W3": -0.38, "W4": -0.47}, "mean_basin_volumes_Å3": {"V": 10.9, "W": 17.5}}, "ground_state": {"method": "r²SCAN", "program": "our DFT code", "energy_above_hull_meV_per_atom": 12, "magnetic_order": "none"}, "run_times": {"this_property": ["Our DFT code, r²SCAN single point with Bader charges (12 atoms, 480 k-points): 29 s on 16 vCPUs (AMD EPYC)."]}}